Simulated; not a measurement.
{"formula": "PbAlO(BO3)", "space_group": "Pnma", "property": "the elastic constants, and the bulk, shear and Young's moduli", "method": {"name": "small strains, starting from the crystal as relaxed in optB86b-vdW", "program": "VASP 6.6.1", "run_in": "optB86b-vdW", "as_run": ["VASP strained the relaxed crystal, in optB86b-vdW."], "by_quantity": ["bulk modulus: optB86b-vdW, Hill's mean"], "in_general": "The cell is strained slightly along each independent direction, its atoms are relaxed, and the elastic constants are read from the stresses, in the ground state's own method and magnetic order. The moduli are Hill's means for a dense polycrystal at 0 K. They say how a perfect crystal gives at first, and nothing of when it yields or breaks. Our DFT code, VASP or ABINIT gives the forces and stresses, and our own scripts fit the constants to them. Outside our DFT code they also relax the atoms, and they correct VASP's stress for its cutoff."}, "notes": ["VASP strained the relaxed crystal, in optB86b-vdW."], "caution": "Some of these results are doubtful; see the notes after them.", "values": {"bulk_modulus_in_GPa": 86, "shear_modulus_in_GPa": 50, "Young's_modulus_in_GPa": 126}, "structure": {"cell": {"a": 6.836, "b": 5.772, "c": 8.21}, "sites": [["Pb", "4c", 0.0481, 0.25, 0.3603], ["Al", "4a", 0, 0, 0], ["B", "4c", 0.2713, 0.25, 0.7569], ["O", "4c", 0.1701, 0.25, 0.9034], ["O", "4c", 0.396, 0.25, 0.3923], ["O", "8d", 0.1759, 0.5426, 0.1835]], "relaxed_in": "optB86b-vdW", "starting_structure": "a measured one from the Crystallography Open Database"}, "notes_on_the_results": {"notes": ["Elastic constants in GPa (atoms relaxed under strains of about 1%, x along a and y in the plane of a and b): C₁₁ = 87.4, C₁₂ = 36.3, C₁₃ = 88.4, C₂₂ = 230, C₂₃ = 69.4, C₃₃ = 155, C₄₄ = 89.7, C₅₅ = 73.5, C₆₆ = 55.6.", "A polycrystal, by Hill's mean: bulk modulus 85.7 GPa, shear modulus 50.3 GPa, Young's modulus 126 GPa, Poisson's ratio 0.25. The crystal is so anisotropic that the mean is only a rough guide, since Reuss's and Voigt's bounds put the shear modulus between 38.2 and 62.3 GPa."]}, "run_times": {"this_calculation": ["The learned potential PET-OMat, finite-difference Hessian to precondition DFT's relaxation, 7 runs (28 atoms): 10 to 26 s each on 4 vCPUs, summing to 2.5 min.", "VASP, optB86b-vdW relaxation in a fixed cell for the elastic constants, 7 runs (28 atoms, 72 k-points): from 5.8 min (3 steps) to 13 min (6 steps) on 32 vCPUs (AMD EPYC), summing to 62 min.", "Together these used 33 vCPU-hours."]}}